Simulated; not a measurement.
{"series": "X–H + H in a bond of the channel → bare X + H₂, in a cell of charge −1 (X is the site's own atom), at the dangling bond that H106 leaves in a stack of SiO₂ on relaxed Si₀.₇₅Ge₀.₂₅(001), and in stacks of the same bonding, by the channel's share of Ge", "what_changes": "the channel's share of Ge", "about": "These values are gathered from the members' own records, and the series may have further members that aren't given here. A pair of members is compared in the methods that have both. The methods disagree on it if two put it in opposite orders, each by more than any stated margin, and it's otherwise too close to tell if one is within that margin. Signs are counted likewise. A percentage is null where the mean size is within the margin. Agreement between methods doesn't show that they're right.", "quantities": [{"quantity": "the barrier from the start, in eV", "methods_and_checks": [{"for": ["50%: a dangling bond on Ge, backed by two Si and one Ge, with Si₀.₅Ge₀.₅"], "about": "Plane-wave PAW DFT, with waves that fade out about a cutoff of 510 eV and end at 561, the one k-point (¼, ¼, ¼) and 0.01 eV of Gaussian smearing. A learned potential proposed each route, and r²SCAN and HSE06 each relaxed its ends and its elastic band, unless a member's note says otherwise. The other hybrids are single points on HSE06's path, and the other functionals on r²SCAN's. Each member has its own lowest route, so the partner atoms can differ, as well as what the series changes. A route has a start and an end. Each is this route's own local minimum, with the reactants or the products side by side, and their lowest form can lie well under it. A site alone was relaxed once from the clean stack's structure, with no search for lower forms. Against 10 measured activation energies of H₂'s reaction with dangling bonds and of the H's loss, with zero-point terms, HSE06 was 0.35 eV off on average (16% of their size). That missed our marks, but beat predicting no change between like cases. The others' mean misses were: HISS 0.36 eV (17%), r²SCAN 0.39 eV (18%). At the Si and Ge of a channel, its barriers counted from H₂ in the gas were on average 0.33 eV too low (21%), and its energies to free an H atom 0.48 eV too high (18%). Some of the measured barriers count from H₂ dissolved in the oxide, which could move that first error by 0.1 eV (6%) either way. Those are all in Si, SiGe, SiC or SiO₂, and no other material's, passivant's or step's energy was checked. For SiO₂ on relaxed Si₀.₅Ge₀.₅(001), the HSE06 barrier for electrons from Si₀.₅Ge₀.₅ into amorphous SiO₂, as a mean over its interfaces, is 0.82 eV (27%) under one laboratory's measurement. "}, {"for": ["75%: a dangling bond on Ge, backed by two Si and one Ge, with Si₀.₂₅Ge₀.₇₅"], "about": "Plane-wave PAW DFT, with waves that fade out about a cutoff of 510 eV and end at 561, the one k-point (¼, ¼, ¼) and 0.01 eV of Gaussian smearing. A learned potential proposed each route, and r²SCAN and HSE06 each relaxed its ends and its elastic band, unless a member's note says otherwise. The other hybrids are single points on HSE06's path, and the other functionals on r²SCAN's. Each member has its own lowest route, so the partner atoms can differ, as well as what the series changes. A route has a start and an end. Each is this route's own local minimum, with the reactants or the products side by side, and their lowest form can lie well under it. A site alone was relaxed once from the clean stack's structure, with no search for lower forms. Against 10 measured activation energies of H₂'s reaction with dangling bonds and of the H's loss, with zero-point terms, HSE06 was 0.35 eV off on average (16% of their size). That missed our marks, but beat predicting no change between like cases. The others' mean misses were: HISS 0.36 eV (17%), r²SCAN 0.39 eV (18%). At the Si and Ge of a channel, its barriers counted from H₂ in the gas were on average 0.33 eV too low (21%), and its energies to free an H atom 0.48 eV too high (18%). Some of the measured barriers count from H₂ dissolved in the oxide, which could move that first error by 0.1 eV (6%) either way. Those are all in Si, SiGe, SiC or SiO₂, and no other material's, passivant's or step's energy was checked. For SiO₂ on relaxed Si₀.₂₅Ge₀.₇₅(001), the HSE06 barrier for electrons from Si₀.₂₅Ge₀.₇₅ into amorphous SiO₂, as a mean over its interfaces, is 0.81 eV (26%) under one laboratory's measurement. On SiO₂ on relaxed Si₀.₂₅Ge₀.₇₅(001): The alloy's order has two planes of pure Ge and two of half Ge in turn, which a trend with depth will follow."}], "members": [{"member": "50%: a dangling bond on Ge, backed by two Si and one Ge, with Si₀.₅Ge₀.₅", "note": "In HSE06 and r²SCAN H214 starts on Si97 alone, and not midway in a bond.", "HSE06": 0.45, "HISS": 0.58, "r²SCAN": 0.41}, {"member": "75%: a dangling bond on Ge, backed by two Si and one Ge, with Si₀.₂₅Ge₀.₇₅", "note": "In HSE06 and r²SCAN H214 starts on Si97 alone, and not midway in a bond.", "HSE06": 0.45, "HISS": 0.58, "r²SCAN": 0.4}], "agreement": {"margin": 0.05, "all methods": {"on_each_member's_sign": {"agree": 2, "disagree": 0}, "on_each_pair's_order": {"agree": 0, "disagree": 0, "too_close_to_tell": 1}}, "HISS against HSE06": {"on_each_member's_sign": {"agree": 2, "disagree": 0}, "on_each_pair's_order": {"agree": 0, "disagree": 0, "too_close_to_tell": 1}, "mean_difference": 0.13, "mean_absolute_difference_as_percent_of_the_mean_size": 28.9, "mean_absolute_difference_in_changes_between_members_as_percent_of_their_mean_size": null}, "r²SCAN against HSE06": {"on_each_member's_sign": {"agree": 2, "disagree": 0}, "on_each_pair's_order": {"agree": 0, "disagree": 0, "too_close_to_tell": 1}, "mean_difference": -0.045, "mean_absolute_difference_as_percent_of_the_mean_size": 10.0, "mean_absolute_difference_in_changes_between_members_as_percent_of_their_mean_size": null}}}, {"quantity": "the reverse barrier, in eV", "methods_and_checks": [{"for": ["50%: a dangling bond on Ge, backed by two Si and one Ge, with Si₀.₅Ge₀.₅"], "about": "Plane-wave PAW DFT, with waves that fade out about a cutoff of 510 eV and end at 561, the one k-point (¼, ¼, ¼) and 0.01 eV of Gaussian smearing. A learned potential proposed each route, and r²SCAN and HSE06 each relaxed its ends and its elastic band, unless a member's note says otherwise. The other hybrids are single points on HSE06's path, and the other functionals on r²SCAN's. Each member has its own lowest route, so the partner atoms can differ, as well as what the series changes. A route has a start and an end. Each is this route's own local minimum, with the reactants or the products side by side, and their lowest form can lie well under it. A site alone was relaxed once from the clean stack's structure, with no search for lower forms. Against 10 measured activation energies of H₂'s reaction with dangling bonds and of the H's loss, with zero-point terms, HSE06 was 0.35 eV off on average (16% of their size). That missed our marks, but beat predicting no change between like cases. The others' mean misses were: HISS 0.36 eV (17%), r²SCAN 0.39 eV (18%). At the Si and Ge of a channel, its barriers counted from H₂ in the gas were on average 0.33 eV too low (21%), and its energies to free an H atom 0.48 eV too high (18%). Some of the measured barriers count from H₂ dissolved in the oxide, which could move that first error by 0.1 eV (6%) either way. Those are all in Si, SiGe, SiC or SiO₂, and no other material's, passivant's or step's energy was checked. For SiO₂ on relaxed Si₀.₅Ge₀.₅(001), the HSE06 barrier for electrons from Si₀.₅Ge₀.₅ into amorphous SiO₂, as a mean over its interfaces, is 0.82 eV (27%) under one laboratory's measurement. "}, {"for": ["75%: a dangling bond on Ge, backed by two Si and one Ge, with Si₀.₂₅Ge₀.₇₅"], "about": "Plane-wave PAW DFT, with waves that fade out about a cutoff of 510 eV and end at 561, the one k-point (¼, ¼, ¼) and 0.01 eV of Gaussian smearing. A learned potential proposed each route, and r²SCAN and HSE06 each relaxed its ends and its elastic band, unless a member's note says otherwise. The other hybrids are single points on HSE06's path, and the other functionals on r²SCAN's. Each member has its own lowest route, so the partner atoms can differ, as well as what the series changes. A route has a start and an end. Each is this route's own local minimum, with the reactants or the products side by side, and their lowest form can lie well under it. A site alone was relaxed once from the clean stack's structure, with no search for lower forms. Against 10 measured activation energies of H₂'s reaction with dangling bonds and of the H's loss, with zero-point terms, HSE06 was 0.35 eV off on average (16% of their size). That missed our marks, but beat predicting no change between like cases. The others' mean misses were: HISS 0.36 eV (17%), r²SCAN 0.39 eV (18%). At the Si and Ge of a channel, its barriers counted from H₂ in the gas were on average 0.33 eV too low (21%), and its energies to free an H atom 0.48 eV too high (18%). Some of the measured barriers count from H₂ dissolved in the oxide, which could move that first error by 0.1 eV (6%) either way. Those are all in Si, SiGe, SiC or SiO₂, and no other material's, passivant's or step's energy was checked. For SiO₂ on relaxed Si₀.₂₅Ge₀.₇₅(001), the HSE06 barrier for electrons from Si₀.₂₅Ge₀.₇₅ into amorphous SiO₂, as a mean over its interfaces, is 0.81 eV (26%) under one laboratory's measurement. On SiO₂ on relaxed Si₀.₂₅Ge₀.₇₅(001): The alloy's order has two planes of pure Ge and two of half Ge in turn, which a trend with depth will follow."}], "members": [{"member": "50%: a dangling bond on Ge, backed by two Si and one Ge, with Si₀.₅Ge₀.₅", "note": "In HSE06 and r²SCAN H214 starts on Si97 alone, and not midway in a bond.", "HSE06": 0.32, "HISS": 0.42, "r²SCAN": 0.26}, {"member": "75%: a dangling bond on Ge, backed by two Si and one Ge, with Si₀.₂₅Ge₀.₇₅", "note": "In HSE06 and r²SCAN H214 starts on Si97 alone, and not midway in a bond.", "HSE06": 0.86, "HISS": 0.92, "r²SCAN": 0.81}], "agreement": {"margin": 0.05, "all methods": {"on_each_member's_sign": {"agree": 2, "disagree": 0}, "on_each_pair's_order": {"agree": 1, "disagree": 0}}, "HISS against HSE06": {"on_each_member's_sign": {"agree": 2, "disagree": 0}, "on_each_pair's_order": {"agree": 1, "disagree": 0}, "mean_difference": 0.08, "mean_absolute_difference_as_percent_of_the_mean_size": 13.6, "mean_absolute_difference_in_changes_between_members_as_percent_of_their_mean_size": 7.4}, "r²SCAN against HSE06": {"on_each_member's_sign": {"agree": 2, "disagree": 0}, "on_each_pair's_order": {"agree": 1, "disagree": 0}, "mean_difference": -0.055, "mean_absolute_difference_as_percent_of_the_mean_size": 9.3, "mean_absolute_difference_in_changes_between_members_as_percent_of_their_mean_size": 1.9}}}, {"quantity": "the reaction energy, in eV", "methods_and_checks": [{"for": ["50%: a dangling bond on Ge, backed by two Si and one Ge, with Si₀.₅Ge₀.₅"], "about": "Plane-wave PAW DFT, with waves that fade out about a cutoff of 510 eV and end at 561, the one k-point (¼, ¼, ¼) and 0.01 eV of Gaussian smearing. A learned potential proposed each route, and r²SCAN and HSE06 each relaxed its ends and its elastic band, unless a member's note says otherwise. The other hybrids are single points on HSE06's path, and the other functionals on r²SCAN's. Each member has its own lowest route, so the partner atoms can differ, as well as what the series changes. A route has a start and an end. Each is this route's own local minimum, with the reactants or the products side by side, and their lowest form can lie well under it. A site alone was relaxed once from the clean stack's structure, with no search for lower forms. Against 10 measured activation energies of H₂'s reaction with dangling bonds and of the H's loss, with zero-point terms, HSE06 was 0.35 eV off on average (16% of their size). That missed our marks, but beat predicting no change between like cases. The others' mean misses were: HISS 0.36 eV (17%), r²SCAN 0.39 eV (18%). At the Si and Ge of a channel, its barriers counted from H₂ in the gas were on average 0.33 eV too low (21%), and its energies to free an H atom 0.48 eV too high (18%). Some of the measured barriers count from H₂ dissolved in the oxide, which could move that first error by 0.1 eV (6%) either way. Those are all in Si, SiGe, SiC or SiO₂, and no other material's, passivant's or step's energy was checked. For SiO₂ on relaxed Si₀.₅Ge₀.₅(001), the HSE06 barrier for electrons from Si₀.₅Ge₀.₅ into amorphous SiO₂, as a mean over its interfaces, is 0.82 eV (27%) under one laboratory's measurement. "}, {"for": ["75%: a dangling bond on Ge, backed by two Si and one Ge, with Si₀.₂₅Ge₀.₇₅"], "about": "Plane-wave PAW DFT, with waves that fade out about a cutoff of 510 eV and end at 561, the one k-point (¼, ¼, ¼) and 0.01 eV of Gaussian smearing. A learned potential proposed each route, and r²SCAN and HSE06 each relaxed its ends and its elastic band, unless a member's note says otherwise. The other hybrids are single points on HSE06's path, and the other functionals on r²SCAN's. Each member has its own lowest route, so the partner atoms can differ, as well as what the series changes. A route has a start and an end. Each is this route's own local minimum, with the reactants or the products side by side, and their lowest form can lie well under it. A site alone was relaxed once from the clean stack's structure, with no search for lower forms. Against 10 measured activation energies of H₂'s reaction with dangling bonds and of the H's loss, with zero-point terms, HSE06 was 0.35 eV off on average (16% of their size). That missed our marks, but beat predicting no change between like cases. The others' mean misses were: HISS 0.36 eV (17%), r²SCAN 0.39 eV (18%). At the Si and Ge of a channel, its barriers counted from H₂ in the gas were on average 0.33 eV too low (21%), and its energies to free an H atom 0.48 eV too high (18%). Some of the measured barriers count from H₂ dissolved in the oxide, which could move that first error by 0.1 eV (6%) either way. Those are all in Si, SiGe, SiC or SiO₂, and no other material's, passivant's or step's energy was checked. For SiO₂ on relaxed Si₀.₂₅Ge₀.₇₅(001), the HSE06 barrier for electrons from Si₀.₂₅Ge₀.₇₅ into amorphous SiO₂, as a mean over its interfaces, is 0.81 eV (26%) under one laboratory's measurement. On SiO₂ on relaxed Si₀.₂₅Ge₀.₇₅(001): The alloy's order has two planes of pure Ge and two of half Ge in turn, which a trend with depth will follow."}], "members": [{"member": "50%: a dangling bond on Ge, backed by two Si and one Ge, with Si₀.₅Ge₀.₅", "note": "In HSE06 and r²SCAN H214 starts on Si97 alone, and not midway in a bond.", "HSE06": 0.13, "HISS": 0.16, "r²SCAN": 0.15}, {"member": "75%: a dangling bond on Ge, backed by two Si and one Ge, with Si₀.₂₅Ge₀.₇₅", "note": "In HSE06 and r²SCAN H214 starts on Si97 alone, and not midway in a bond.", "HSE06": -0.41, "HISS": -0.34, "r²SCAN": -0.4}], "agreement": {"margin": 0.05, "all methods": {"on_each_member's_sign": {"agree": 2, "disagree": 0}, "on_each_pair's_order": {"agree": 1, "disagree": 0}}, "HISS against HSE06": {"on_each_member's_sign": {"agree": 2, "disagree": 0}, "on_each_pair's_order": {"agree": 1, "disagree": 0}, "mean_difference": 0.05, "mean_absolute_difference_as_percent_of_the_mean_size": 18.5, "mean_absolute_difference_in_changes_between_members_as_percent_of_their_mean_size": 7.4}, "r²SCAN against HSE06": {"on_each_member's_sign": {"agree": 2, "disagree": 0}, "on_each_pair's_order": {"agree": 1, "disagree": 0}, "mean_difference": 0.015, "mean_absolute_difference_as_percent_of_the_mean_size": 5.6, "mean_absolute_difference_in_changes_between_members_as_percent_of_their_mean_size": 1.9}}}]}